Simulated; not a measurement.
{"formula": "K3VBr6", "space_group": "R-3c", "property": "band gap", "method": {"name": "HSE06, without phonons or spin–orbit coupling", "program": "dft", "known_error": "In our tests on 44 magnetic insulators of 3d metals, HSE06 missed the measured gap, mostly an edge of absorption, by 0.7 eV on average, and was usually too wide."}, "notes": ["Excitations within a partly filled d shell can absorb light far below this gap.", "Coordinates of k are in the reciprocal axes of the conventional cell.", "The remaining notes are on the crystal's structure and ground state.", "r²SCAN+U+rVV10 can choose the wrong magnetic order, or give one to a crystal that really has none."], "caution": "The crystal's structure or ground state is in some doubt; see the notes after the results.", "values": {"band_gap_eV": 2.9, "gap_type": "direct", "valence_top_at": "zone-boundary point k = (0.5, 0.5, 0)", "conduction_bottom_at": "zone-boundary point k = (0.5, 0.5, 0)", "least_direct_gap_eV": 2.9, "sizes_of_the_largest_moments_within_atomic_spheres_μB": {"V": 1.85}}, "structure": {"cell": {"a": 12.399, "c": 14.382}, "sites": [["K", "18e", 0.3774, 0, 0.25], ["V", "6b", 0, 0, 0], ["Br", "36f", 0.0291, 0.1806, 0.3957]], "relaxed_in": "r²SCAN+U+rVV10 (U = 1 eV on V)", "starting_structure": "a guess, made by putting other elements into another crystal's structure, and relaxing or resizing it with learned potentials"}, "ground_state": {"method": "r²SCAN+U+rVV10", "program": "dft", "energy_above_hull_meV_per_atom": 0, "band_gap_eV": 1.63, "magnetic_order": "antiferromagnetic", "kind_of_order_is_decided_in_this_method": false}, "notes_on_the_results": {"notes": ["The conduction bands are as low at the zone-boundary point k = (0, 1, 0.5), to within 0.01 eV.", "The remaining notes are on the crystal's structure and ground state.", "An estimate puts this formula's other structure higher. It rests on a stored DFT result in the DFT code's r²SCAN+U, shifted by a fit to the scale of the DFT code's r²SCAN+U+rVV10. Only the shift depends on a structure that a learned potential relaxed.", "The magnetic order is undecided, since the lowest states are too close to rank with confidence. The spins lie 7.2 Å or more apart and hardly couple, so they would be paramagnetic at all but the lowest temperatures.", "The gap depends on the order: in r²SCAN+U+rVV10 and on the same k-points, another state, with a net moment of 2.0 μB per formula unit, has a gap that is 0.12 eV narrower."]}, "run_times": {"this_property": ["HSE06 single point with band energies (20 atoms, 3×3×3 k-mesh, bands at 4 k-points, spin-polarised): 3.0 min on 16 vCPUs (Intel Xeon)."]}}